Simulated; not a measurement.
{"formula": "Mg2Co3Ga4", "space_group": "Fmmm", "property": "altermagnetism and spin splitting", "method": {"name": "r²SCAN", "program": "dft", "known_error": "Its classing of a given order agreed with a second analysis for all 137 antiferromagnets in our tests, so it is as sure as the calculated order and structure."}, "notes": ["The remaining notes are on the crystal's structure and ground state.", "r²SCAN puts the magnetic metals Cr, Fe and Co too low in energy beside many of their compounds, so one that has been made can seem unstable, most of all where that element is among its competing phases.", "r²SCAN can give a metal moments that are too large, or that the real one lacks, and can choose the wrong order."], "caution": "The crystal's structure or ground state is in some doubt; see the notes after the results.", "values": {"is_altermagnet": false, "largest_spin_moment_within_a_sphere_μB": 1.67}, "structure": {"cell": {"a": 5.09, "b": 8.416, "c": 12.391}, "sites": [["Mg", "8i", 0, 0, 0.3847], ["Co", "4a", 0, 0, 0], ["Co", "8e", 0.25, 0.25, 0], ["Ga", "16m", 0, 0.1634, 0.1671]], "relaxed_in": "r²SCAN", "starting_structure": "a calculated one from the Alexandria database"}, "ground_state": {"method": "r²SCAN", "program": "dft", "energy_above_hull_meV_per_atom": 67, "magnetic_order": "antiferromagnetic"}, "notes_on_the_results": {"notes": ["In the calculated order, spins are parallel out to 5.09 Å, and opposed in all of the Co2–Co2 pairs at 6.20 Å and in none of the Co1–Co2 pairs at 6.44 Å. An element's sites are numbered as they come in the structure. The real crystal's pattern can be another.", "It isn't an altermagnet, since a translation takes one spin's atoms to the other's, which makes the two spins' bands the same at every k-point. None of the orders that were searched is one.", "The remaining notes are on the crystal's structure and ground state.", "Against the structure on which the magnetic orders were first compared, the lowest one's relaxation strains the crystal by up to 1.8% and shifts atoms by up to 0.07 Å."]}}